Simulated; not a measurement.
{"formula": "CaP3", "space_group": "C2/m", "property": "orbital make-up of the electronic states", "method": {"name": "r²SCAN, with Löwdin's projections of the states", "program": "our DFT code", "known_error": "In our tests on 61 crystals, our DFT code and VASP agreed within 0.05 eV on a centre and 1 point on a share nine times in ten, but another choice of orbitals often changes a share by 10 to 60% of itself, and typically moves a centre by 0.1 eV, or by 0.3 for an early metal's d and 0.7 for a metal's p."}, "notes": ["Our DFT code projects the states on free atoms' orbitals, made orthogonal by Löwdin's method, and our own script averages over energy, so counts and shares are approximate.", "A shell's centre is the mean energy of the middle 80% of its filled states, over all its element's atoms, and its marks are the means around their 10% and 90% points. Its count includes its share of the bonds, so a formally empty shell has one too.", "Energies are from the valence-band top, and states are counted down to −17 eV. A shell may have gaps between its marks, so its centre is a mean and needn't be a level. Weight in a distant band can pull a mark far out, and the centre too.", "The shares of the highest filled and the lowest empty state are means over any states that are degenerate with them. Those within 0.3 eV can differ, since a flatter band nearby can outweigh that state.", "The rest of the states lies in shells that aren't named, such as most elements' outer s, or in no orbital, as between the atoms. Most metals' empty p shells aren't projected on, so their neighbours' counts and shares take in part of that weight.", "The empty d shell of Ca is projected on for the shares, and not for the counts.", "The d shell of Ca is wide enough to take in part of the neighbours' states, so its weight in the filled states can be too high."], "caution": "The crystal's structure or ground state is in some doubt; see the notes after the results.", "values": {"filled_shells": {"P 3p": {"electrons_per_atom": 3.8, "centre_eV": -3.63, "lower_mark_eV": -9.1, "upper_mark_eV": -0.9}}, "shares_within_0.3_eV_of_the_valence_band_top_percent": {"P 3p": 85, "Ca 3d": 9, "the rest": 6}, "shares_within_0.3_eV_of_the_conduction_band_bottom_percent": {"P 3p": 42, "Ca 3d": 39, "the rest": 19}, "shares_of_the_highest_filled_state_percent": {"P 3p": 89, "Ca 3d": 7, "the rest": 4}, "shares_of_the_lowest_empty_state_percent": {"Ca 3d": 42, "P 3p": 39, "the rest": 19}}, "structure": {"cell": {"a": 11.104, "b": 7.363, "c": 4.342, "beta": 112.33}, "sites": [["Ca", "4i", 0.1823, 0, 0.0491], ["P", "4i", 0.3994, 0, 0.8042], ["P", "8j", 0.0934, 0.2541, 0.4671]], "relaxed_in": "r²SCAN", "starting_structure": "a calculated one from the Alexandria database"}, "ground_state": {"method": "r²SCAN", "program": "our DFT code", "energy_above_hull_meV_per_atom": 34, "magnetic_order": "none"}, "notes_on_the_results": {"notes": ["The remaining notes are on the crystal's structure and ground state.", "The crystal lies 34 meV per atom above another structure of this formula, one from the Materials Project in space group P-1.", "At its size, the gap in r²SCAN is typically 20 to 40% too narrow, by our tests, and can be under half the real one."]}, "run_times": {"this_property": ["Our DFT code, r²SCAN single point with density of states, 2 runs (8 atoms, 175 k-points, 1,400-point k-mesh for the density of states): 7 to 13 s each on 16 vCPUs (AMD EPYC).", "Of these, the runs added for the analysis of the shells (methods run: r²SCAN) used 1.9 vCPU-minutes.", "Of these, the runs added for the analysis of the band edges (methods run: r²SCAN) used 3.5 vCPU-minutes.", "A calculation may also rest on runs that weren't added for it."]}}